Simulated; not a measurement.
{"material": "amorphous In₈₇Zn₁₃ oxide", "family": "amorphous oxide semiconductors", "design": {"base": "In", "second": "Zn", "second_percent": 13, "third": null, "third_percent": 0, "fourth": null, "fourth_percent": 0}, "nominal_atomic_percent": {"In": 35.73, "O": 58.93, "Zn": 5.34}, "method": "One cell of this glass, which learned potentials quenched from the melt and DFT then relaxed. One cell's values scatter about the glass's. Springs kept the hot anions from pairing. So fast a quench leaves more disorder than a real glass has, and the composition may really crystallise or unmix. VASP then calculated the cells in r²SCAN+rVV10 at one k-point, without spin. A cell counts as relaxed if no force is over 0.15 eV/Å. A learned potential proposes how the ions follow a strain or a field, and directions in which it slides are pinned. That can leave one cell's modulus a fifth too high. The moduli are Voigt's averages, an upper bound. Neighbours are counted within 1.32 times the cation's usual distance to its three nearest anions, and their means are over the cations. The mean bond length averages each kind of bond's median. The formation energy is from the elements' crystals and molecules, whose runs had their own cutoff and k-meshes, with no correction. The electrons' responses are plain r²SCAN's. ε∞ is from our DFT code, by perturbation theory on a 3×3×3 mesh, with the cells as VASP had relaxed them. The ions' part of κ is VASP's, with Born charges from a finite field at one k-point. The spectrum is VASP's, of independent electrons on a 3×3×3 mesh, with the empty bands raised by HSE06's shift. Tauc's line is fitted where α is 30,000 to 200,000 per cm, and no gap is given where it ends well below the cells' lowest transitions. The index is at 633 nm, from our DFT code's ε∞, with that spectrum's dispersion.", "check_against_measurements": {"summary": "Against measurements on dense films and bulk glasses of oxides and oxynitrides, this method's mean error, and its root-mean-square error in a change, were: density 1% low and 5% (45 cases); Young's modulus 18% low and 21% (29 cases); index 1% high and 3% (34 cases); dielectric constant κ 3% low and 37% (76 cases); Tauc gap 13% low and 23% (31 cases, and 1 with no value). Over amorphous materials of all sorts, they were 1% high and 2% for 50 bond lengths, and 1% high and 13% for 53 coordination numbers. No formation energy or thermal conductivity was compared. Those cases had ε∞ from VASP's finite field at one k-point, so the index and κ with our DFT code's ε∞ haven't been compared with measurements.", "properties": {"density": {"bar": "met", "least_change_taken_as_resolved": "12%"}, "Young's modulus": {"bar": "missed, with an error in a change of 21% (23% among films), against a bar of 11% and 64% for predicting no change", "least_change_taken_as_resolved": "26%"}, "refractive index": {"bar": "missed, with an error in a change of 4.1% among films, against a bar of 3.5% and 19% for predicting no change", "least_change_taken_as_resolved": "7%"}, "dielectric constant κ": {"bar": "missed, with an error in a change of 37% (45% among films), against a bar of 15% and 90% for predicting no change", "least_change_taken_as_resolved": "57%"}, "mean bond length": {"bar": "missed, with an error in a change of 2.7% among films, against a bar of 2% and 22% for predicting no change", "least_change_taken_as_resolved": "4%"}, "mean coordination number": {"bar": "missed, with an error in a change of 13% (15% among films), against a bar of 10% and 69% for predicting no change", "least_change_taken_as_resolved": "17%"}}}, "atoms_in_the_cell": {"In": 36, "O": 59, "Zn": 5}, "density_g_per_cm3": 6.74, "youngs_modulus_gpa": 100.17, "mean_coordination": 5.439, "mean_bond_length_angstrom": 2.143, "formation_energy_ev_per_atom": -1.744, "static_dielectric_constant": 16.411, "refractive_index": 2.232, "bulk_modulus_gpa": 114.77, "shear_modulus_gpa": 36.976, "electronic_dielectric_constant": 4.582, "hse06_gap_between_levels_at_gamma_ev": 2.034, "failures": [], "structure_from_the_learned_potential": {"cubic_cell_side_angstrom": 11.023, "positions_angstrom": {"In": [[3.988, 8.183, 6.239], [9.554, 10.023, 8.387], [9.393, 0.085, 0.372], [4.913, 6.142, 9.707], [8.278, 5.872, 2.42], [4.119, 1.386, 6.245], [10.707, 10.735, 3.449], [5.97, 3.844, 7.409], [6.425, 0.314, 8.769], [1.938, 8.332, 3.278], [0.452, 3.016, 0.772], [9.567, 8.0, 5.103], [5.575, 3.313, 3.801], [1.035, 1.408, 8.955], [4.76, 9.205, 0.602], [8.912, 2.446, 3.432], [7.743, 6.992, 7.853], [1.908, 1.791, 3.336], [4.04, 10.482, 3.384], [7.648, 9.625, 2.769], [7.404, 7.929, 10.741], [6.857, 9.961, 5.762], [10.188, 5.482, 10.29], [9.392, 4.428, 6.898], [0.586, 6.838, 7.455], [5.136, 6.704, 2.705], [3.575, 9.335, 8.809], [1.087, 9.943, 6.197], [0.115, 5.267, 3.789], [0.586, 2.369, 6.095], [6.322, 1.167, 1.05], [3.569, 1.583, 10.854], [1.337, 9.977, 0.274], [1.973, 6.576, 0.217], [3.118, 5.081, 4.978], [2.318, 4.232, 8.375]], "O": [[9.567, 4.279, 2.796], [9.631, 6.044, 8.34], [2.087, 2.913, 9.985], [0.157, 3.397, 7.889], [7.543, 7.927, 5.936], [1.831, 6.382, 3.896], [5.837, 1.732, 7.284], [4.708, 6.756, 4.957], [4.08, 4.887, 3.075], [1.441, 3.595, 4.494], [2.531, 0.039, 9.778], [2.154, 8.617, 7.41], [7.969, 8.768, 8.929], [1.123, 6.006, 9.368], [4.661, 7.558, 8.146], [3.825, 1.398, 4.177], [5.318, 9.889, 9.714], [10.373, 5.946, 5.739], [8.975, 6.752, 0.551], [3.945, 8.474, 2.465], [8.799, 10.021, 4.509], [7.092, 7.596, 2.919], [2.196, 5.597, 6.803], [2.924, 9.429, 4.878], [7.298, 5.292, 6.592], [7.16, 2.137, 4.527], [0.312, 8.989, 4.457], [5.571, 7.247, 0.551], [6.022, 10.266, 3.918], [9.858, 6.986, 3.265], [2.421, 2.037, 7.242], [0.947, 0.654, 4.94], [8.02, 3.107, 7.86], [9.677, 9.734, 1.923], [6.713, 5.114, 3.531], [4.434, 0.146, 1.358], [4.433, 4.414, 8.617], [3.606, 5.384, 0.129], [0.038, 0.277, 7.547], [7.005, 9.795, 0.794], [8.37, 0.681, 9.697], [5.452, 2.896, 1.775], [10.514, 9.586, 10.275], [9.678, 3.536, 10.73], [10.44, 8.582, 7.002], [6.972, 6.132, 9.552], [5.559, 1.681, 10.211], [1.734, 10.573, 2.37], [4.619, 3.643, 5.675], [8.197, 1.104, 1.862], [9.609, 2.731, 5.52], [2.468, 2.561, 1.495], [1.043, 8.056, 1.364], [0.548, 5.149, 0.973], [2.912, 8.505, 10.648], [0.2, 1.072, 10.938], [4.859, 10.205, 6.767], [7.924, 11.007, 7.175], [10.822, 1.738, 2.667]], "Zn": [[6.627, 6.323, 5.092], [10.2, 7.908, 1.551], [7.93, 1.774, 6.312], [3.855, 3.993, 1.39], [8.773, 2.547, 9.474]]}}, "structure_relaxed_by_dft": {"cubic_cell_side_angstrom": 11.002, "positions_angstrom": {"In": [[3.993, 8.159, 6.216], [9.537, 10.003, 8.369], [9.379, 0.087, 0.379], [4.915, 6.127, 9.692], [8.258, 5.844, 2.391], [4.107, 1.383, 6.239], [10.676, 10.713, 3.456], [5.962, 3.834, 7.396], [6.414, 0.306, 8.749], [1.933, 8.317, 3.276], [0.427, 3.02, 0.8], [9.546, 7.973, 5.093], [5.548, 3.278, 3.787], [1.028, 1.419, 8.945], [4.748, 9.182, 0.601], [8.882, 2.442, 3.436], [7.701, 6.982, 7.828], [1.9, 1.781, 3.331], [4.023, 10.468, 3.369], [7.628, 9.593, 2.769], [7.397, 7.926, 10.712], [6.846, 9.953, 5.755], [10.166, 5.481, 10.259], [9.369, 4.427, 6.89], [0.585, 6.828, 7.436], [5.118, 6.677, 2.689], [3.579, 9.323, 8.777], [1.089, 9.923, 6.191], [0.118, 5.254, 3.761], [0.578, 2.367, 6.087], [6.315, 1.162, 1.026], [3.554, 1.584, 10.842], [1.339, 9.961, 0.269], [1.967, 6.573, 0.214], [3.119, 5.07, 4.974], [2.312, 4.231, 8.364]], "O": [[9.556, 4.254, 2.765], [9.606, 6.051, 8.317], [2.08, 2.922, 9.977], [0.145, 3.396, 7.885], [7.521, 7.919, 5.917], [1.832, 6.372, 3.896], [5.834, 1.723, 7.267], [4.707, 6.732, 4.936], [4.068, 4.868, 3.071], [1.441, 3.589, 4.485], [2.526, 0.041, 9.751], [2.155, 8.585, 7.393], [7.943, 8.76, 8.9], [1.123, 6.001, 9.348], [4.688, 7.536, 8.118], [3.83, 1.409, 4.166], [5.321, 9.854, 9.697], [10.357, 5.933, 5.72], [8.959, 6.744, 0.542], [3.934, 8.446, 2.458], [8.781, 10.015, 4.507], [7.072, 7.566, 2.935], [2.192, 5.591, 6.789], [2.926, 9.419, 4.876], [7.288, 5.278, 6.567], [7.133, 2.105, 4.521], [0.31, 8.967, 4.451], [5.576, 7.228, 0.554], [5.998, 10.229, 3.912], [9.827, 6.961, 3.256], [2.412, 2.039, 7.234], [0.955, 0.655, 4.94], [8.002, 3.106, 7.852], [9.65, 9.713, 1.925], [6.713, 5.063, 3.505], [4.422, 0.145, 1.349], [4.421, 4.413, 8.595], [3.607, 5.39, 0.139], [0.042, 0.279, 7.538], [6.995, 9.789, 0.792], [8.347, 0.678, 9.689], [5.422, 2.873, 1.756], [10.496, 9.558, 10.249], [9.655, 3.544, 10.72], [10.42, 8.573, 6.988], [6.974, 6.104, 9.536], [5.534, 1.676, 10.169], [1.739, 10.561, 2.369], [4.61, 3.632, 5.672], [8.181, 1.115, 1.857], [9.585, 2.736, 5.504], [2.449, 2.552, 1.496], [1.046, 8.054, 1.361], [0.55, 5.152, 0.987], [2.916, 8.482, 10.611], [0.2, 1.075, 10.924], [4.849, 10.187, 6.769], [7.924, 10.984, 7.164], [10.785, 1.729, 2.67]], "Zn": [[6.633, 6.303, 5.052], [10.183, 7.894, 1.549], [7.914, 1.773, 6.308], [3.824, 3.987, 1.385], [8.75, 2.545, 9.468]]}}, "run_times": ["melt and quench on the learned potential PET-MAD-S 1.6, 6 runs (100 to 102 atoms): 2,535 to 4,192 s each on 16 vCPUs (AMD EPYC, Intel Xeon).", "r²SCAN response to a field in our DFT code, 4 runs (100 to 102 atoms): 33 to 39 s each on one H100."]}